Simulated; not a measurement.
{"formula": "KAuF4", "space_group": "I4/mcm", "property": "band gap under pressure", "method": {"name": "r²SCAN, from cells of slightly less and more volume with the shape and atoms relaxed, at 0 K", "program": "dft", "known_error": "In our tests of r²SCAN on nine mostly stiff crystals without moments, the gap's dE/d ln V was on average 1.0 eV from the measured one and its dE/dP 7 meV per GPa, though a soft crystal's error per GPa can be many times that."}, "notes": ["The slopes leave out spin–orbit coupling, which can change them.", "The remaining notes are on the crystal's structure and ground state.", "In our tests on compounds of Rh, Ir, Pd, Pt or Au with oxygen or a halogen, the gap in r²SCAN was typically 30 to 50% narrower than HSE06's, which may itself be too wide.", "With spin–orbit coupling a gap in r²SCAN is usually too narrow, so it needn't be nearer the real one than the gap without."], "caution": "Some of these results are doubtful; see the notes after them.", "structure": {"cell": {"a": 5.983, "c": 11.408}, "sites": [["K", "4a", 0, 0, 0.25], ["Au", "4d", 0, 0.5, 0], ["F", "16l", 0.1631, 0.6631, 0.1187]], "relaxed_in": "r²SCAN", "starting_structure": "a measured one from the Crystallography Open Database"}, "values": {"gap_slope_with_pressure_meV_per_GPa": -18.4, "gap_slope_with_log_volume_eV": 0.5, "least_direct_gap_slope_with_log_volume_eV": 0.46, "hydrostatic_bulk_modulus_GPa": 27.2}, "ground_state": {"method": "r²SCAN", "program": "dft", "energy_above_hull_meV_per_atom": 0, "band_gap_eV": 2.94, "band_gap_with_spin_orbit_eV": 2.83, "magnetic_order": "none"}, "notes_on_the_results": {"notes": ["With 2% less and more volume (steps of 0.02 in ln V), and the shape and atoms relaxed, the pressure changes by +0.59 and −0.50 GPa, which is a bulk modulus of 27.2 GPa. Each 1% of volume changes a by 0.44% and c by 0.12%.", "The r²SCAN gap changes by −10 meV when squeezed and by +10 meV when stretched, so dE/d ln V is 0.50 eV and dE/dP is −18.4 meV per GPa.", "The least direct gap changes by −8 meV when squeezed and by +10 meV when stretched, so its dE/d ln V is 0.46 eV and its dE/dP is −16.7 meV per GPa.", "A slope of under 1 eV in the volume is within the method's error, so even its sign is unsure."]}, "run_times": {"this_property": ["r²SCAN relaxation in a fixed cell, 5 runs (12 atoms, 200 k-points): from 7 s (1 step) to 10 s (4 steps) on 16 vCPUs (AMD EPYC), summing to 43 s.", "r²SCAN single point with band energies, 3 runs (12 atoms, 75 k-points, bands at 37 k-points): 8 to 9 s each on 4 vCPUs (AMD EPYC), summing to 26 s.", "Together these used 13 vCPU-minutes."]}}